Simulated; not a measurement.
{"formula": "Sr2Ag4Ga3Al", "space_group": "P-4m2", "property": "plasma frequency and Fermi velocity", "method": {"name": "r²SCAN", "program": "The DFT code and BoltzTraP2 26.3.1", "known_error": "In our tests on 28 metals, its plasma frequencies missed the measured ones by 13% in the median and were mostly too high, most of all in the magnets Fe and FeSn, at 1.7 and 2.6 times the measured."}, "notes": ["BoltzTraP2 interpolated the bands from 4125 irreducible k-points. The sums over the Fermi surface are at 300 K, without spin–orbit coupling. The plasma frequency is Drude's, unscreened. All electrons are taken to have one mean free path λ, which isn't calculated. Correlations that make electrons heavier are left out."], "structure": {"cell": {"a": 4.46, "c": 10.965}, "sites": [["Sr", "2g", 0, 0.5, 0.248], ["Ag", "1a", 0, 0, 0], ["Ag", "1b", 0.5, 0.5, 0], ["Ag", "2g", 0, 0.5, 0.6322], ["Ga", "1c", 0.5, 0.5, 0.5], ["Ga", "2g", 0, 0.5, 0.8725], ["Al", "1d", 0, 0, 0.5]], "relaxed_in": "r²SCAN", "starting_structure": "a calculated one from the Alexandria database"}, "values": {"plasma_frequency_eV": 5.15, "rms_fermi_velocity_1e5_m_per_s": 7.0, "resistivity_times_mean_free_path_1e-16_ohm_m2": 13.5, "lowest_plasma_frequency_eV": 3.41, "highest_plasma_frequency_eV": 5.83, "resistivity_times_mean_free_path_along_best_axis_1e-16_ohm_m2": 10.4, "resistivity_times_mean_free_path_along_worst_axis_1e-16_ohm_m2": 32.8}, "ground_state": {"method": "r²SCAN", "program": "dft", "energy_above_hull_meV_per_atom": 57, "magnetic_order": "none"}, "notes_on_the_results": {"notes": ["The plasma frequency is 5.83 eV in the ab plane and 3.41 along c, with a root mean square of 5.15. On their own k-mesh, these sums have 0.45 states per eV and atom at the Fermi level.", "The resistivity times λ is 10.4 × 10⁻¹⁶ Ω m² in the ab plane and 32.8 along c, with a harmonic mean of 13.5."]}, "run_times": {"this_property": ["r²SCAN single point with band energies (10 atoms, 196 k-points, bands at 50 k-points): 32 s on 4 vCPUs (AMD EPYC).", "r²SCAN single point with band energies, 14 runs (10 atoms, 196 k-points): from 13 s (bands at 105 k-points) to 51 s (bands at 1,031 k-points) on 16 vCPUs (AMD EPYC), summing to 8.5 min.", "BoltzTraP2, band interpolation and Boltzmann transport, 5 runs (10 atoms): from 5 s (7 bands, 50 irreducible k-points) to 28 s (8 bands, 1,536 irreducible k-points) on 4 vCPUs (AMD EPYC), summing to 57 s.", "BoltzTraP2, band interpolation and Boltzmann transport (10 atoms, 8 bands, 4,125 irreducible k-points): 93 s on 32 vCPUs (AMD EPYC).", "Together these used 3.2 vCPU-hours."]}}